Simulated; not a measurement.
{"formula": "Cu2MgO4", "space_group": "I4_1/a", "property": "point defect", "of": {"defect": "interstitial H"}, "method": {"name": "DD-RSH-CAM supercell at one k-point, with the atoms held where r²SCAN left them after a search in PBEsol, and corrected for its size", "program": "VASP 6.6.1, with our DFT code for the band gap and the permittivities, and pydefect 0.10.1 for the correction", "known_error": "Hydrogen's levels were 0.13 eV from measured ones on average in eight semiconductors."}, "notes": ["Charges from +1 to −1 were calculated, in a supercell of 84 atoms whose images lie 9.7 Å apart. There, at one mean-value k-point, away from Γ, VASP relaxed nine defect structures with PBEsol, and then, with r²SCAN, the best at each charge that the defect held. A relaxation stops, often at its first step in the second functional, once it is predicted to gain under 4 meV more in the first or 8 meV in the second, and that gain is counted. One that runs out of steps may have up to 50 meV left. The size correction (after Kumagai and Oba) uses a static permittivity of 11 to 24 by axis.", "The remaining notes are on the crystal's structure and ground state.", "In our tests on oxides and fluorides of Cu or Ag that is beyond divalent, the gap in r²SCAN was typically 45 to 65% narrower than HSE06's, which may itself be too wide."], "caution": "Some of these results are doubtful; see the notes after them.", "values": {"host_band_gap_eV": 2.7, "stable_charges": null, "transition_levels": null}, "structure": {"origin_choice": 2, "cell": {"a": 5.368, "c": 9.313}, "sites": [["Cu", "8c", 0, 0, 0], ["Mg", "4b", 0, 0.25, 0.625], ["O", "16f", 0.1569, 0.0468, 0.8272]], "relaxed_in": "r²SCAN", "starting_structure": "a calculated one from the Materials Project"}, "ground_state": {"method": "r²SCAN", "program": "our DFT code", "energy_above_hull_meV_per_atom": 12, "magnetic_order": "none"}, "notes_on_the_results": {"notes": ["VASP then ran DD-RSH-CAM on two of the defect's structures and on the perfect cell, with the atoms held. Those are the states that were stable in r²SCAN or might become so, and the hybrid hasn't tested any other charge. The valence-band top is the perfect cell's highest level, moved by r²SCAN's step from its k-point to the true top, and the gap of 2.7 eV is DD-RSH-CAM's by our DFT code. DD-RSH-CAM's share of exact exchange falls from 100% at short range to 11% at long range, which is the inverse of the crystal's electronic permittivity, and is half way between at 0.3 Å. In our tests DD-RSH-CAM gives Cu₂O its measured gap, but makes those of CuCl, CuBr and CuI 0.5 to 0.8 eV too wide.", "The defect seems to be neutral at every Fermi level, with no level found in the gap. No positive state was found to be stable in the gap. No negative state was found to be stable in the gap.", "Counting from the valence-band top, the study from r²SCAN's energies, in HSE06's gap of 2.1 eV, has (+1/0) shallow, about 0.12 eV from the conduction-band bottom by a hydrogen-like model.", "At a charge of 0, with one unpaired electron, it has 1 O at 1.04 Å.", "At a charge of 0, DD-RSH-CAM leaves a force of 1.3 eV/Å, net of any in the perfect cell, on an atom, so that state might gain up to some tenths of an eV by relaxing.", "At a charge of 0 the host's own atoms have taken moments in the hybrid, which the runs without spin lack. That can make it far too stable, so these levels and energies can't be trusted.", "In our runs such a defect very seldom keeps an odd electron at every Fermi level, so another stable charge and its level may well have been missed. Only its likeliest places were calculated, so a lower one may have been missed. Only the nearest neighbours are listed, so longer bonds may be left out.", "The remaining notes are on the crystal's structure and ground state.", "The crystal's relaxation moved far from the starting structure."]}, "run_times": {"this_property": ["Our DFT code, r²SCAN DFPT permittivity and Born charges with their ground state (14 atoms, 6×6×6 k-mesh, further k-points of its own for the field's response): 11 s on 16 vCPUs (AMD EPYC).", "Our DFT code, RPA@r²SCAN dielectric matrix at one q-point with its ground state (14 atoms, 4 k-points, 1,204 empty bands, 150 eV screening cutoff): 15 s on 16 vCPUs (AMD EPYC).", "Our DFT code, DD-RSH-CAM single point (14 atoms, 5×5×5 k-mesh): 56 s on 16 vCPUs (AMD EPYC).", "Our DFT code, DD-RSH-CAM's screened stand-in single point with band energies (14 atoms, 5×5×5 k-mesh, bands at 1 k-point): 95 s on 16 vCPUs (AMD EPYC).", "Our DFT code, r²SCAN single point (14 atoms, 75 k-points): 6 s on 4 vCPUs (AMD EPYC).", "Our DFT code, HSE06 single point with band energies (14 atoms, 5×5×5 k-mesh, bands at 1 k-point): 52 s on 16 vCPUs (AMD EPYC).", "Our DFT code, r²SCAN single point with band energies (14 atoms, 128 k-points, bands at 4 k-points): 9 s on 4 vCPUs (AMD EPYC).", "Our DFT code, r²SCAN DFPT Γ-point phonons, permittivity and Born charges with their ground state (14 atoms, 6×6×6 k-mesh, further k-points of its own for the field's response): 41 s on 16 vCPUs (AMD EPYC).", "pydefect, finite-size charge corrections, 11 runs: 2 to 3 s each on 4 vCPUs (AMD EPYC), summing to 28 s.", "Its runs, timed or not, include those on the perfect crystal, and the semilocal search for the defect's structures."]}}